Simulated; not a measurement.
{"formula": "V4FeNi5", "space_group": "P4/mmm", "property": "plasma frequency and Fermi velocity", "method": {"name": "r²SCAN", "program": "The DFT code and BoltzTraP2 26.3.1", "known_error": "In our tests on 28 metals, its plasma frequencies missed the measured ones by 13% in the median and were mostly too high, most of all in the magnets Fe and FeSn, at 1.7 and 2.6 times the measured."}, "notes": ["BoltzTraP2 interpolated the bands from 1740 irreducible k-points. The sums over the Fermi surface are at 300 K, without spin–orbit coupling. The plasma frequency is Drude's, unscreened. All electrons are taken to have one mean free path λ, which isn't calculated. Correlations that make electrons heavier are left out.", "These are the figures of the magnetic order that is given, and can change much with that order.", "The remaining notes are on the crystal's structure and ground state.", "r²SCAN puts the magnetic metals Cr, Fe and Co too low in energy beside many of their compounds, so one that has been made can seem unstable, most of all where that element is among its competing phases.", "r²SCAN can give a metal moments that are too large, or that the real one lacks, and can choose the wrong order."], "caution": "The crystal's structure or ground state is in some doubt; see the notes after the results.", "values": {"plasma_frequency_eV": 4.67, "rms_fermi_velocity_1e5_m_per_s": 3.61, "resistivity_times_mean_free_path_1e-16_ohm_m2": 9.1, "lowest_plasma_frequency_eV": 2.44, "highest_plasma_frequency_eV": 5.46, "resistivity_times_mean_free_path_along_best_axis_1e-16_ohm_m2": 6.9, "resistivity_times_mean_free_path_along_worst_axis_1e-16_ohm_m2": 25.0}, "structure": {"cell": {"a": 2.5, "c": 18.395}, "sites": [["V", "2g", 0, 0, 0.1977], ["V", "2g", 0, 0, 0.3992], ["Fe", "1a", 0, 0, 0], ["Ni", "1d", 0.5, 0.5, 0.5], ["Ni", "2h", 0.5, 0.5, 0.0974], ["Ni", "2h", 0.5, 0.5, 0.2985]], "relaxed_in": "r²SCAN", "starting_structure": "a calculated one from the Alexandria database"}, "ground_state": {"method": "r²SCAN", "program": "dft", "energy_above_hull_meV_per_atom": 41, "magnetic_order": "antiferromagnetic", "kind_of_order_is_decided_in_this_method": false}, "notes_on_the_results": {"notes": ["The plasma frequency is 5.46 eV in the ab plane and 2.44 along c, with a root mean square of 4.67. On their own k-mesh, these sums have 0.74 states per eV and atom at the Fermi level.", "The resistivity times λ is 6.90 × 10⁻¹⁶ Ω m² in the ab plane and 25.0 along c, with a harmonic mean of 9.10.", "The remaining notes are on the crystal's structure and ground state.", "The magnetic order is undecided, since the lowest states are too close to rank with confidence."]}, "run_times": {"this_property": ["r²SCAN single point with band energies, 23 runs (20 atoms, 784 k-points, spin-polarised): from 39 s (bands at 55 k-points) to 4.7 min (bands at 217 k-points) on 16 vCPUs, summing to 35 min.", "BoltzTraP2, band interpolation and Boltzmann transport, 5 runs (20 atoms, 62 bands): from 7 s (55 irreducible k-points) to 35 s (1,740 irreducible k-points) on 4 vCPUs (AMD EPYC), summing to 75 s.", "Together these used 9.5 vCPU-hours."]}}